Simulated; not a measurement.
{"formula": "CsAlSiO4", "space_group": "Pna2_1", "property": "Seebeck coefficient against doping and temperature", "of": {"carriers": "electrons"}, "method": {"name": "Boltzmann equation at a constant relaxation time, on r²SCAN's bands with spin–orbit coupling", "program": "The DFT code and BoltzTraP2 26.3.1", "known_error": "In our only tests with gaps over 1 eV in r²SCAN, on three oxides and TiCoSb, whose gaps reach 2.2 eV, it fell short of all 14 measured coefficients, typically by a third. Our checks add no k-points between the lines that a note describes, so a value can occasionally be off by several times what they show, above all where many bands cross near an edge, as in a supercell."}, "notes": ["Each mass is that of one parabolic band with as many electrons and the same conductivity or Seebeck coefficient.", "The values without an axis are for grains of all orientations side by side.", "While one sign of carrier conducts, the coefficient depends on how the relaxation time changes with energy, and not on its length. The second set of values has scattering in proportion to the density of states, which in doped crystals missed measurements by more, nearly always falling short, and sometimes had the wrong sign.", "The highest power factor is sought among the dopings of 10¹⁷ to 10²¹ per cm³ that give the coefficient the carriers' own sign, and leave the Fermi level within 0.5 eV of the gap.", "Doping only moves the Fermi level in the static crystal's bands, which is crude at 10²¹ per cm³. Phonon drag and polarons are left out, and whether the crystal can be so doped or so heated isn't calculated.", "The remaining notes are on the crystal's structure and ground state.", "The gap in r²SCAN is typically 20 to 30% too narrow, by our tests."], "values": {"net_doping_per_cm3": [1e+18, 1e+19, 1e+20, 1e+21], "seebeck_coefficient_microvolt_per_K": {"300 K": [-386, -197, -60, null], "600 K": [-476, -281, -112, null], "900 K": [-530, -333, -152, null]}, "seebeck_coefficient_with_scattering_by_density_of_states_microvolt_per_K": {"300 K": [-341, -157, -39, null], "600 K": [-429, -236, -77, null], "900 K": [-480, -285, -110, null]}, "seebeck_coefficient_by_axis_microvolt_per_K": {"a": {"300 K": [-386, -197, -60, null], "600 K": [-476, -280, -110, null], "900 K": [-529, -332, -151, null]}, "b": {"300 K": [-386, null, -60, null], "600 K": [-476, -282, -112, null], "900 K": [-530, -334, -152, null]}, "c": {"300 K": [-386, -197, -60, null], "600 K": [-476, -282, -112, null], "900 K": [-530, -334, -153, null]}}, "conductivity_over_relaxation_time_1e18_per_ohm_m_s": {"300 K": [0.064, 0.64, 6.1, null], "600 K": [0.062, 0.62, 6.0, null], "900 K": [0.061, 0.61, 5.9, null]}, "conductivity_over_relaxation_time_by_axis_1e18_per_ohm_m_s": {"a": {"300 K": [0.062, 0.61, 5.9, null], "600 K": [0.06, 0.6, 5.7, null], "900 K": [0.058, 0.58, 5.6, null]}, "b": {"300 K": [0.066, null, 6.3, null], "600 K": [0.065, 0.64, 6.2, null], "900 K": [0.063, 0.63, 6.1, null]}, "c": {"300 K": [0.064, 0.64, 6.1, null], "600 K": [0.063, 0.62, 6.0, null], "900 K": [0.061, 0.61, 5.9, null]}}, "fermi_level_above_the_conduction_band_bottom_eV": {"300 K": [-0.05, 0.02, 0.17, null], "600 K": [-0.16, -0.03, 0.16, null], "900 K": [-0.28, -0.1, 0.14, null]}, "conductivity_mass_in_electron_masses": {"300 K": [0.44, 0.44, 0.46, null], "600 K": [0.45, 0.45, 0.47, null], "900 K": [0.46, 0.47, 0.48, null]}, "seebeck_mass_in_electron_masses": {"300 K": [0.43, 0.43, 0.44, null], "600 K": [0.44, 0.44, 0.44, null], "900 K": [0.44, 0.44, 0.45, null]}, "highest_power_factor_over_relaxation_time_1e10_W_per_m_K2_s": {"300 K": 2.7, "600 K": 7.6, "900 K": 14}, "doping_at_that_power_factor_per_cm3": {"300 K": 3e+19, "600 K": 7e+19, "900 K": 1e+20}, "seebeck_coefficient_at_that_power_factor_microvolt_per_K": {"300 K": -132, "600 K": -133, "900 K": -134}, "gap_of_these_bands_eV": 5.38}, "structure": {"cell": {"a": 8.936, "b": 9.446, "c": 5.436}, "sites": [["Cs", "4a", -0.0007, 0.2017, 0], ["Al", "4a", 0.1834, 0.4158, 0.4912], ["Si", "4a", 0.1899, 0.5846, 0.991], ["O", "4a", 0.0098, 0.5883, 0.9908], ["O", "4a", 0.2476, 0.2438, 0.4552], ["O", "4a", 0.2517, 0.487, 0.766], ["O", "4a", 0.2519, 0.5192, 0.2484]], "relaxed_in": "r²SCAN", "starting_structure": "a calculated one from the Materials Project"}, "ground_state": {"method": "r²SCAN", "program": "dft", "energy_above_hull_meV_per_atom": 0, "magnetic_order": "none"}, "notes_on_the_results": {"notes": ["The bands have a gap of 5.38 eV, against a gap of 5.38 eV without spin–orbit coupling.", "Within 0.3 eV of their bottom, the conduction bands have minima at Γ (one valley).", "The sums count the calculated bands' states within 1.2 eV of the band edges, with BoltzTraP2's limit on the Fermi function's argument (fd._FD_XMAX) set to 60. For the second set, our script finds the mean squared velocity at each energy in bins of 0.005 meV, on up to eight randomly shifted k-meshes.", "BoltzTraP2 interpolated the bands from 302 k-points that symmetry leaves distinct, and misses further points near the edges by about 1 meV. The crystal's lattice planes lie up to 9.4 Å apart, so each k-point near a band edge was put on a line of 12 across the zone, at right angles to those planes. As a check, the sums were repeated with lines of half as many, and with a Fourier series that is smoother from one line to the next, each time with other random shifts. That changes the given tables of Seebeck coefficients and conductivities by 5% or less, with a coefficient's size taken as at least 86 μV/K and at most 500. Any that it changes by over 5%, or doesn't give, is null, as is an axis's coefficient wherever its conductivity is. So is any mass or power factor that rests on one, or itself changes by over 10%, or whose best doping isn't settled.", "A Seebeck coefficient is also null where the Fermi level would lie over 0.5 eV beyond the gap, which wasn't calculated."]}, "run_times": {"this_property": ["r²SCAN+SOC single point with band energies, 3 runs (28 atoms, 24 k-points): from 29 s (bands at 24 k-points) to 94 s (bands at 85 k-points) on 16 vCPUs (Intel Xeon), summing to 3.2 min.", "r²SCAN+SOC single point with band energies (28 atoms, 24 k-points, bands at 198 k-points): 10 min on 16 vCPUs (Intel Xeon).", "BoltzTraP2, band interpolation and Boltzmann transport, 3 runs (28 atoms, 28 bands): from 22 s to 27 s (both of those: 302 irreducible k-points) on 4 vCPUs (Intel Xeon), summing to 74 s.", "BoltzTraP2, band interpolation and search for valleys (28 atoms, 28 bands, 110 irreducible k-points): 3 s on 4 vCPUs (AMD EPYC).", "Together these used 3.7 vCPU-hours."]}}